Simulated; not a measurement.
{"formula": "Sc4C2PS", "space_group": "P-6m2", "property": "relaxed structure and formation energy", "method": {"name": "r²SCAN", "program": "dft", "known_error": "On compounds other than oxides and halides in our tests, it missed measured formation enthalpies by 0.06 eV per atom and volumes by 1.6% on average. Its competing phases and elements may have used any of our builds. Put on one zero, their energies agreed within 0.13 meV per atom in nine of ten, but about one magnetic run in fifty ended in another state."}, "notes": ["A learned potential took the relaxation's first steps, and DFT finished it. No distortion of lower symmetry was looked for, except any that an order of spins or orbitals brings, so the crystal may be unstable against one.", "The hull is built from a list of measured and predicted phases of these elements, in the same method. Most of those were relaxed by a learned potential and then loosely by DFT, which in a few left the potential's cell as it was.", "In our tests the cohesive energies of 22 transition metals missed by 0.4 eV per atom on average, and a compound carries its elements' errors in proportion.", "The states at the Fermi level are averaged over about 0.1 eV.", "A label such as Sc1 counts that element's sites, in the structure's order.", "Our list of phases has no other structure of this formula, so none was compared."], "values": {"formation_energy_eV_per_atom": -1.254, "energy_above_hull_meV_per_atom": 97, "cohesive_energy_eV_per_atom": 5.96, "band_gap_eV": 0.0, "states_at_fermi_level_per_eV_per_atom": 0.15, "unenhanced_sommerfeld_coefficient_mJ_per_K2_per_mol_of_atoms": 0.34, "density_g_per_cm3": 3.58, "volume_Å3_per_atom": 15.48, "magnetic_order": "none", "dimensions_of_bonding": 3, "is_polar": false, "nearest_neighbours_Å": {"Sc–C": 2.32, "Sc–S": 2.65, "Sc–P": 2.74}, "neighbours": {"Sc1": "3 C at 2.32 Å, 3 S at 2.65 Å and 10 Sc (3 at 3.16, 6 at 3.41 and 1 at 3.53 Å) [ScC₃S₃ octahedron, angles 80 to 95°]", "Sc2": "3 C at 2.33 Å, 3 P at 2.74 Å and 9 Sc (3 at 3.16 and 6 at 3.41 Å) [ScC₃P₃ octahedron, angles 77 to 94°]", "C": "6 Sc (3 at 2.32 and 3 at 2.33 Å)", "P": "6 Sc at 2.74 Å", "S": "6 Sc at 2.65 Å"}, "lowest_mixture_of_other_formulas": [{"formula": "Sc2CS", "space_group": "R-3m", "share_of_atoms": 0.5, "formation_energy_eV_per_atom": -1.551, "structure_is_from": "Alexandria"}, {"formula": "ScP", "space_group": "Fm-3m", "share_of_atoms": 0.208, "formation_energy_eV_per_atom": -1.693, "structure_is_from": "the Materials Project"}, {"formula": "Sc3C4", "space_group": "P4/mnc", "share_of_atoms": 0.146, "formation_energy_eV_per_atom": -0.554, "structure_is_from": "the Materials Project"}, {"formula": "Sc4C2P", "space_group": "Cmcm", "share_of_atoms": 0.146, "formation_energy_eV_per_atom": -0.976, "structure_is_from": "OQMD"}], "energy_above_that_mixture_meV_per_atom": 97}, "structure": {"cell": {"a": 3.412, "c": 12.285}, "sites": [["Sc", "2g", 0, 0, 0.3562], ["Sc", "2h", "1/3", "2/3", 0.1551], ["C", "2i", "2/3", "1/3", 0.2562], ["P", "1a", 0, 0, 0], ["S", "1d", "1/3", "2/3", 0.5]], "relaxed_in": "r²SCAN", "before_relaxation": {"source": "a calculated one from the Open Quantum Materials Database", "space_group": "P-6m2", "cell": {"a": 3.408, "c": 12.323}, "sites": [["Sc", "2g", 0, 0, 0.3561], ["Sc", "2h", "1/3", "2/3", 0.1551], ["C", "2i", "2/3", "1/3", 0.2561], ["P", "1a", 0, 0, 0], ["S", "1d", "1/3", "2/3", 0.5]]}}, "notes_on_the_results": {"notes": ["Through its 3 C and 3 S, Sc1 shares a face with 1 Sc, edges with 9 Sc, and corners with 9 Sc (Sc–C/S–Sc 136 to 180°). Through its 3 C and 3 P, Sc2 shares a face with 1 Sc, edges with 9 Sc, and corners with 9 Sc (Sc–C/P–Sc 138 to 180°).", "The formation energy is relative to hcp Sc (ferromagnetic in r²SCAN, unlike the real metal; the moments lower that metal by about 40 meV per Sc atom), graphite, black P (measured enthalpies usually start from red P or else from white P, which lies higher) and orthorhombic S₈.", "No lower state came from starting with parallel or opposed spins."]}, "run_times": {"relaxation_and_ground_state": ["The learned potential PET-MAD, first guess at the structure, which DFT may not use (8 atoms): 9 s on 4 vCPUs (Intel Xeon).", "r²SCAN single point, 8 runs: from 5 s (8 atoms, 300 k-points, light settings) to 27 s (16 atoms, 200 k-points, spin-polarised, light settings) on 4 vCPUs (AMD EPYC), summing to 86 s.", "r²SCAN single point, 2 runs (16 atoms, spin-polarised, light settings): 15 s (150 k-points) and 20 s (200 k-points) on 16 vCPUs.", "r²SCAN relaxation (8 atoms, 363 k-points, 6 steps): 12 s on 4 vCPUs (AMD EPYC).", "r²SCAN single point with band energies (8 atoms, 576 k-points, bands at 180 k-points): 13 s on 4 vCPUs (AMD EPYC).", "Together these used 17 vCPU-minutes."]}}